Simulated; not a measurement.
{"formula": "UZrS4", "space_group": "C2/m", "property": "band gap", "method": {"name": "HSE06, without phonons or spin–orbit coupling", "program": "dft", "known_error": "We have no test on such magnets, and in our tests on four magnetic dioxides of actinides HSE06 missed the measured gap by 0.3 eV on average."}, "notes": ["The least direct gap is taken within one spin.", "HSE06 with spin–orbit coupling isn't set up here for magnets.", "Spin–orbit coupling, which is left out, splits a partly filled f shell, and may change this gap markedly.", "Coordinates of k are in the reciprocal axes of the conventional cell.", "The remaining notes are on the crystal's structure and ground state.", "A partly filled 5f shell has several states in r²SCAN, and a calculation can end in one that is up to 0.1 eV per atom above the lowest, with another gap and another ranking of the magnetic orders.", "The ground state's moments on uranium are the spins alone, without the orbital moments that spin–orbit coupling brings. The real moments on uranium, and their order, may be quite different, or they may vanish.", "r²SCAN puts the filled 5f levels of uranium too high and the empty ones too low, which can close a gap, and then makes its magnetic order unreliable.", "r²SCAN+rVV10 can give a metal moments that are too large, or that the real one lacks, and can choose the wrong order."], "caution": "Some of these results are doubtful; see the notes after them.", "structure": {"cell": {"a": 11.935, "b": 3.876, "c": 6.674, "beta": 101.4}, "sites": [["U", "2a", 0, 0, 0], ["Zr", "2d", 0, 0.5, 0.5], ["S", "4i", 0.1188, 0, 0.3862], ["S", "4i", 0.3794, 0, 0.1384]], "relaxed_in": "r²SCAN+rVV10", "starting_structure": "a calculated one from the Alexandria database"}, "values": {"band_gap_eV": 1.58, "gap_type": "indirect", "valence_top_at": "Γ", "conduction_bottom_at": "zone-boundary point k = (1, 0, −0.5)", "least_direct_gap_eV": 1.76, "least_direct_gap_at": "zone-boundary point k = (1, 0, 0)", "band_gap_with_spin_orbit_eV": null}, "ground_state": {"method": "r²SCAN+rVV10", "program": "dft", "energy_above_hull_meV_per_atom": 76, "band_gap_eV": 0.0, "band_gap_with_spin_orbit_eV": 0.0, "magnetic_order": "ferromagnetic", "kind_of_order_is_decided_in_this_method": false}, "notes_on_the_results": {"notes": ["Both edges belong to the majority spin.", "HSE06's state is the lower of two that were found with the d or f orbitals filled differently, by 2 meV per atom.", "The structure was relaxed as a metal's, since r²SCAN+rVV10 leaves it no gap.", "The remaining notes are on the crystal's structure and ground state.", "The magnetic order is undecided, since the lowest states are too close to rank with confidence."]}, "run_times": {"this_property": ["HSE06 single point with band energies, 2 runs (6 atoms, 108 k-points, bands at 10 k-points, spin-polarised): 6.9 to 7.2 min each on 16 vCPUs (Intel Xeon).", "PBEsol+U single point, 2 runs (6 atoms, 16 k-points, spin-polarised): 5 to 19 s each on 4 vCPUs (Intel Xeon).", "PBEsol+U search for the lowest filling of the orbitals (6 atoms, 16 k-points, spin-polarised, light settings): 43 s on 4 vCPUs (Intel Xeon).", "Together these used 3.8 vCPU-hours."]}}